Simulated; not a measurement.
{"formula": "Ta3Nb2Ir", "space_group": "Cmmm", "property": "plasma frequency and Fermi velocity", "method": {"name": "r²SCAN", "program": "The DFT code and BoltzTraP2 26.3.1", "known_error": "In our tests on 28 metals, its plasma frequencies missed the measured ones by 13% in the median and were mostly too high, most of all in the magnets Fe and FeSn, at 1.7 and 2.6 times the measured."}, "notes": ["BoltzTraP2 interpolated the bands from 3210 irreducible k-points. The sums over the Fermi surface are at 300 K, without spin–orbit coupling. The plasma frequency is Drude's, unscreened. All electrons are taken to have one mean free path λ, which isn't calculated. Correlations that make electrons heavier are left out."], "structure": {"cell": {"a": 4.584, "b": 13.771, "c": 6.534}, "sites": [["Ta", "4k", 0, 0, 0.2521], ["Ta", "8n", 0, 0.3323, 0.2523], ["Nb", "2b", 0.5, 0, 0], ["Nb", "2c", 0.5, 0, 0.5], ["Nb", "4i", 0, 0.1679, 0], ["Ir", "4j", 0, 0.1668, 0.5]], "relaxed_in": "r²SCAN", "starting_structure": "a calculated one from the Alexandria database"}, "values": {"plasma_frequency_eV": 4.8, "rms_fermi_velocity_1e5_m_per_s": 5.71, "resistivity_times_mean_free_path_1e-16_ohm_m2": 13.0, "lowest_plasma_frequency_eV": 4.4, "highest_plasma_frequency_eV": 5.12, "resistivity_times_mean_free_path_along_best_axis_1e-16_ohm_m2": 11.5, "resistivity_times_mean_free_path_along_worst_axis_1e-16_ohm_m2": 14.9}, "ground_state": {"method": "r²SCAN", "program": "dft", "energy_above_hull_meV_per_atom": 44, "magnetic_order": "none"}, "notes_on_the_results": {"notes": ["The plasma frequency is 5.12 eV along c, 4.85 along a and 4.40 along b, with a root mean square of 4.80. On their own k-mesh, these sums have 0.46 states per eV and atom at the Fermi level.", "The resistivity times λ is 11.5 × 10⁻¹⁶ Ω m² along c, 13.1 along a and 14.9 along b, with a harmonic mean of 13.0."]}, "run_times": {"this_property": ["r²SCAN single point with band energies, 11 runs (12 atoms, 216 k-points): from 11 s (bands at 192 k-points) to 32 s (bands at 1,070 k-points) on 16 vCPUs (AMD EPYC), summing to 3.9 min.", "BoltzTraP2, band interpolation and Boltzmann transport, 4 runs (12 atoms, 8 bands): from 6 s (72 irreducible k-points) to 14 s (1,134 irreducible k-points) on 4 vCPUs (AMD EPYC), summing to 34 s.", "BoltzTraP2, band interpolation and Boltzmann transport (12 atoms, 8 bands, 3,210 irreducible k-points): 39 s on 32 vCPUs (Intel Xeon).", "Together these used 85 vCPU-minutes."]}}